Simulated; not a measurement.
{"formula": "Ta6S", "space_group": "P-1", "property": "shifts of the vibrations at Γ with pressure", "method": {"name": "harmonic modes at Γ, from force constants by perturbation theory in r²SCAN, in cells with 2% less and more volume, with the shape and atoms relaxed", "program": "The DFT code, with our own scripts for the modes and their slopes", "known_error": "In our only test on a metal, Sb, the slope was nearly twice the measured one, while in 14 insulators without moments, half of 62 measured slopes, all under 10 cm⁻¹ per GPa, were met within 0.4."}, "notes": ["A Grüneisen parameter is −d ln ν/d ln V, and a slope is that times the frequency over the bulk modulus, both at zero pressure and 0 K.", "In our tests, two codes' Grüneisen parameters differed by up to 0.15 for lines above 170 cm⁻¹, and mostly by up to 0.4 for those from 90 to 150, and none under 90 was compared. For a line near 90 cm⁻¹ that pressure softens fast, they were −5.9 and −4.4.", "In our tests on 20 non-magnetic metals in r²SCAN, 1.5 times the k-points along each axis changed the highest line's Grüneisen parameter by 3% or less in 18, and by 10 and 14% in the other two.", "The cell's angles change too, so the axes' changes needn't add up to the volume's.", "The k-points can move a metal's low modes far: in our tests a denser mesh raised one by half in one metal, and made a large imaginary one real in another.", "The values leave out spin–orbit coupling."], "caution": "Some of these results are doubtful; see the notes after them.", "values": {"highest_mode_slope_cm-1_per_GPa": 3.5, "highest_mode_gruneisen_parameter": 1.81, "least_gruneisen_parameter_of_modes_from_50_cm-1": -1.7, "modes": [{"frequency_cm-1": 77, "symmetry": "Ag", "allowed_in": "Raman", "gruneisen_parameter": -1.7, "slope_cm-1_per_GPa": -0.6, "kinetic_energy_and_motion": "Ta 98%"}, {"frequency_cm-1": 88, "symmetry": "Au", "allowed_in": "infrared", "gruneisen_parameter": 0.7, "slope_cm-1_per_GPa": 0.3, "kinetic_energy_and_motion": "Ta 98%"}, {"frequency_cm-1": 90, "symmetry": "Ag", "allowed_in": "Raman", "gruneisen_parameter": 1.4, "slope_cm-1_per_GPa": 0.6, "kinetic_energy_and_motion": "Ta 98%"}, {"frequency_cm-1": 96, "symmetry": "Au", "allowed_in": "infrared", "gruneisen_parameter": 1.0, "slope_cm-1_per_GPa": 0.5, "kinetic_energy_and_motion": "Ta 98%"}, {"frequency_cm-1": 101, "symmetry": "Ag", "allowed_in": "Raman", "gruneisen_parameter": 1.3, "slope_cm-1_per_GPa": 0.7, "kinetic_energy_and_motion": "Ta 98%"}, {"frequency_cm-1": 104, "symmetry": "Au", "allowed_in": "infrared", "gruneisen_parameter": 1.6, "slope_cm-1_per_GPa": 0.8, "kinetic_energy_and_motion": "Ta 98%"}, {"frequency_cm-1": 107, "symmetry": "Au", "allowed_in": "infrared", "gruneisen_parameter": 1.2, "slope_cm-1_per_GPa": 0.6, "kinetic_energy_and_motion": "Ta 98%"}, {"frequency_cm-1": 107, "symmetry": "Ag", "allowed_in": "Raman", "gruneisen_parameter": 1.2, "slope_cm-1_per_GPa": 0.6, "kinetic_energy_and_motion": "Ta 97%"}, {"frequency_cm-1": 114, "symmetry": "Au", "allowed_in": "infrared", "gruneisen_parameter": 1.8, "slope_cm-1_per_GPa": 1.0, "kinetic_energy_and_motion": "Ta 99%"}, {"frequency_cm-1": 114, "symmetry": "Ag", "allowed_in": "Raman", "gruneisen_parameter": 1.0, "slope_cm-1_per_GPa": 0.6, "kinetic_energy_and_motion": "Ta 95%"}, {"frequency_cm-1": 117, "symmetry": "Ag", "allowed_in": "Raman", "gruneisen_parameter": 1.2, "slope_cm-1_per_GPa": 0.7, "kinetic_energy_and_motion": "Ta 98%"}, {"frequency_cm-1": 120, "symmetry": "Au", "allowed_in": "infrared", "gruneisen_parameter": 1.4, "slope_cm-1_per_GPa": 0.8, "kinetic_energy_and_motion": "Ta 99%"}, {"frequency_cm-1": 122, "symmetry": "Au", "allowed_in": "infrared", "gruneisen_parameter": 1.5, "slope_cm-1_per_GPa": 0.9, "kinetic_energy_and_motion": "Ta 97%"}, {"frequency_cm-1": 126, "symmetry": "Ag", "allowed_in": "Raman", "gruneisen_parameter": 1.9, "slope_cm-1_per_GPa": 1.2, "kinetic_energy_and_motion": "Ta 98%"}, {"frequency_cm-1": 128, "symmetry": "Au", "allowed_in": "infrared", "gruneisen_parameter": 1.5, "slope_cm-1_per_GPa": 0.9, "kinetic_energy_and_motion": "Ta 99%"}, {"frequency_cm-1": 132, "symmetry": "Au", "allowed_in": "infrared", "gruneisen_parameter": 1.1, "slope_cm-1_per_GPa": 0.7, "kinetic_energy_and_motion": "Ta 96%"}, {"frequency_cm-1": 133, "symmetry": "Ag", "allowed_in": "Raman", "gruneisen_parameter": 1.3, "slope_cm-1_per_GPa": 0.8, "kinetic_energy_and_motion": "Ta 97%"}, {"frequency_cm-1": 137, "symmetry": "Au", "allowed_in": "infrared", "gruneisen_parameter": 1.3, "slope_cm-1_per_GPa": 0.8, "kinetic_energy_and_motion": "Ta 99%"}, {"frequency_cm-1": 139, "symmetry": "Au", "allowed_in": "infrared", "gruneisen_parameter": 1.6, "slope_cm-1_per_GPa": 1.1, "kinetic_energy_and_motion": "Ta 100%"}, {"frequency_cm-1": 141, "symmetry": "Ag", "allowed_in": "Raman", "gruneisen_parameter": 1.9, "slope_cm-1_per_GPa": 1.3, "kinetic_energy_and_motion": "Ta 95%"}, {"frequency_cm-1": 145, "symmetry": "Au", "allowed_in": "infrared", "gruneisen_parameter": 1.3, "slope_cm-1_per_GPa": 0.9, "kinetic_energy_and_motion": "Ta 100%"}, {"frequency_cm-1": 146, "symmetry": "Ag", "allowed_in": "Raman", "gruneisen_parameter": 1.6, "slope_cm-1_per_GPa": 1.1, "kinetic_energy_and_motion": "Ta 100%"}, {"frequency_cm-1": 153, "symmetry": "Ag", "allowed_in": "Raman", "gruneisen_parameter": 1.7, "slope_cm-1_per_GPa": 1.3, "kinetic_energy_and_motion": "Ta 100%"}, {"frequency_cm-1": 154, "symmetry": "Ag", "allowed_in": "Raman", "gruneisen_parameter": 1.7, "slope_cm-1_per_GPa": 1.3, "kinetic_energy_and_motion": "Ta 98%"}, {"frequency_cm-1": 155, "symmetry": "Au", "allowed_in": "infrared", "gruneisen_parameter": 1.4, "slope_cm-1_per_GPa": 1.1, "kinetic_energy_and_motion": "Ta 100%"}, {"frequency_cm-1": 156, "symmetry": "Ag", "allowed_in": "Raman", "gruneisen_parameter": 1.9, "slope_cm-1_per_GPa": 1.5, "kinetic_energy_and_motion": "Ta 99%"}, {"frequency_cm-1": 164, "symmetry": "Au", "allowed_in": "infrared", "gruneisen_parameter": 1.6, "slope_cm-1_per_GPa": 1.3, "kinetic_energy_and_motion": "Ta 100%"}, {"frequency_cm-1": 169, "symmetry": "Ag", "allowed_in": "Raman", "gruneisen_parameter": 1.6, "slope_cm-1_per_GPa": 1.3, "kinetic_energy_and_motion": "Ta 100%"}, {"frequency_cm-1": 172, "symmetry": "Au", "allowed_in": "infrared", "gruneisen_parameter": 1.38, "slope_cm-1_per_GPa": 1.2, "kinetic_energy_and_motion": "Ta 100%"}, {"frequency_cm-1": 181, "symmetry": "Ag", "allowed_in": "Raman", "gruneisen_parameter": 1.59, "slope_cm-1_per_GPa": 1.4, "kinetic_energy_and_motion": "Ta 99%"}, {"frequency_cm-1": 185, "symmetry": "Au", "allowed_in": "infrared", "gruneisen_parameter": 1.7, "slope_cm-1_per_GPa": 1.5, "kinetic_energy_and_motion": "Ta 100%"}, {"frequency_cm-1": 199, "symmetry": "Au", "allowed_in": "infrared", "gruneisen_parameter": 1.21, "slope_cm-1_per_GPa": 1.2, "kinetic_energy_and_motion": "Ta 100%"}, {"frequency_cm-1": 250, "symmetry": "Au", "allowed_in": "infrared", "gruneisen_parameter": 1.26, "slope_cm-1_per_GPa": 1.6, "kinetic_energy_and_motion": "Ta 100%"}, {"frequency_cm-1": 285, "symmetry": "Ag", "allowed_in": "Raman", "gruneisen_parameter": 1.36, "slope_cm-1_per_GPa": 1.9, "kinetic_energy_and_motion": "S 85%; stretches Ta–S"}, {"frequency_cm-1": 290, "symmetry": "Au", "allowed_in": "infrared", "gruneisen_parameter": 1.23, "slope_cm-1_per_GPa": 1.8, "kinetic_energy_and_motion": "S 86%; stretches Ta–S"}, {"frequency_cm-1": 370, "symmetry": "Ag", "allowed_in": "Raman", "gruneisen_parameter": 2.22, "slope_cm-1_per_GPa": 4.0, "kinetic_energy_and_motion": "S 93%; stretches Ta–S"}, {"frequency_cm-1": 370, "symmetry": "Au", "allowed_in": "infrared", "gruneisen_parameter": 2.23, "slope_cm-1_per_GPa": 4.1, "kinetic_energy_and_motion": "S 91%; stretches Ta–S"}, {"frequency_cm-1": 392, "symmetry": "Au", "allowed_in": "infrared", "gruneisen_parameter": 1.84, "slope_cm-1_per_GPa": 3.5, "kinetic_energy_and_motion": "S 93%; stretches Ta–S"}, {"frequency_cm-1": 394, "symmetry": "Ag", "allowed_in": "Raman", "gruneisen_parameter": 1.81, "slope_cm-1_per_GPa": 3.5, "kinetic_energy_and_motion": "S 93%; stretches Ta–S"}], "bulk_modulus_GPa": 204, "percent_change_of_axes_for_1_percent_of_volume": {"a": 0.44, "b": 0.27, "c": 0.3}}, "structure": {"cell": {"a": 5.246, "b": 7.547, "c": 7.548, "alpha": 113.9, "beta": 98.35, "gamma": 109.03}, "sites": [["Ta", "1a", 0, 0, 0], ["Ta", "1d", 0.5, 0, 0], ["Ta", "2i", 0.0022, 0.3707, 0.2949], ["Ta", "2i", 0.1498, 0.721, 0.1501], ["Ta", "2i", 0.2283, 0.0641, 0.6911], ["Ta", "2i", 0.441, 0.2262, 0.4092], ["Ta", "2i", 0.4719, 0.4248, 0.1362], ["S", "2i", 0.0733, 0.3001, 0.585]], "relaxed_in": "r²SCAN", "starting_structure": "a measured one from the Crystallography Open Database"}, "ground_state": {"method": "r²SCAN", "program": "dft", "energy_above_hull_meV_per_atom": 0, "magnetic_order": "none"}, "notes_on_the_results": {"notes": ["If it's really a metal, free electrons largely hide the infrared lines.", "A separate calculation of its harmonic spectrum, by frozen waves, found no imaginary mode at its own wavevectors."]}, "run_times": {"this_property": ["r²SCAN relaxation in a fixed cell, 11 runs (14 atoms, 384 k-points): from 41 s (3 steps) to 87 s (5 steps) on 16 vCPUs (AMD EPYC), summing to 12 min.", "r²SCAN DFPT Γ-point phonons with their ground state, 3 runs (14 atoms, 384 k-points): 84 min to 1.8 h each on 16 vCPUs (AMD EPYC), summing to 4.7 h.", "Together these used 78 vCPU-hours."]}}